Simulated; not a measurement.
{"formula": "AgMgVO4", "space_group": "Pnma", "property": "point defect", "of": {"defect": "Ag on Mg's site"}, "method": {"name": "r²SCAN supercell at one k-point, searched from several starting structures in PBEsol, relaxed in VASP, given its energies by single points in our DFT code, corrected for its size, and set against HSE06's band edges", "program": "VASP 6.6.1 for the supercells' structures, with our DFT code for their energies, our DFT code for the band edges and the permittivity, our DFT code for the search for higher spins, and pydefect 0.10.1 for the correction", "known_error": "This sort of defect wasn't checked systematically, but donors' levels deeper than 0.1 eV were 0.4 eV from measured ones on average, and anion vacancies' 0.6 eV; formation energies were 0.5 eV off for Schottky and Frenkel pairs, nearly all in halides, and a like calculation of neutral oxygen vacancies was 0.8 eV off. All those tests but the oxygen vacancies' had VASP's energies for the supercells, and not our DFT code's. For those energies the cells weren't relaxed again in our DFT code, which would usually change the energies only slightly."}, "notes": ["Charges from +1 to −3 were calculated, in a supercell of 112 atoms whose images lie 11.6 Å apart. There, at one mean-value k-point, away from Γ, VASP relaxed 16 defect structures with PBEsol, and then, with r²SCAN, the best at each charge that the defect held. A relaxation stops, often at its first step in the second functional, once it is predicted to gain under 4 meV more in the first or 8 meV in the second, and that gain is counted. One that runs out of steps may have up to 50 meV left. The size correction (after Kumagai and Oba) uses a static permittivity of 13 to 30 by axis.", "Where Ag has a partly filled d or f shell, its levels are less sure, since r²SCAN misplaces such a shell.", "The remaining notes are on the crystal's structure and ground state.", "r²SCAN puts Cu's and Ag's filled d levels too high, so such a compound's gap is typically 0.8 to 1.5 eV too narrow, and can close."], "caution": "Some of these results are doubtful; see the notes after them.", "structure": {"cell": {"a": 9.408, "b": 6.705, "c": 5.315}, "sites": [["Ag", "4c", 0.1507, 0.25, 0.4973], ["Mg", "4a", 0, 0, 0], ["V", "4c", 0.3218, 0.25, 0.023], ["O", "4c", 0.1348, 0.25, 0.0584], ["O", "4c", 0.3841, 0.25, 0.7141], ["O", "8d", 0.1144, 0.5516, 0.6833]], "relaxed_in": "r²SCAN", "starting_structure": "a calculated one from the Materials Project"}, "values": {"host_band_gap_eV": 3.82, "stable_charges": null, "transition_levels": [{"charges": "+1/0", "above_valence_band_eV": null, "below_conduction_band_eV": null}, {"charges": "0/-1", "above_valence_band_eV": null, "below_conduction_band_eV": null}], "formation_energy_with_fermi_level_at_valence_band_top_eV": {"+1": null, "0": 0.51, "-1": 1.79}, "formation_energy_with_fermi_level_in_mid_gap_eV": -0.12, "growth_for_these_energies": {"chemical_potentials_from_elements_at_0_K_eV": {"Ag": 0.0, "Mg": -5.56}, "in_equilibrium_with": ["the phases into which the crystal would decompose, in its place", "elemental Ag", "solid Ag₃VO₄ from the Materials Project", "solid Mg₃V₂O₈ from the Materials Project", "solid Mg₂V₂O₇ from the Materials Project"]}, "unpaired_electrons": {"+1": null, "0": 1, "-1": 0}}, "ground_state": {"method": "r²SCAN", "program": "our DFT code", "energy_above_hull_meV_per_atom": 11, "magnetic_order": "none"}, "notes_on_the_results": {"notes": ["Aligned by the mean electrostatic potential, HSE06's valence-band top lies 0.80 eV below r²SCAN's, and its conduction-band bottom 0.44 eV above r²SCAN's, whose gap is 2.58 eV with the supercell's settings. Unless it is said below, a deep level stays put while those edges move, so its depth changes by that edge's shift.", "The formation energies and levels are from single points in our DFT code with r²SCAN, at the same k-point, on the structures that VASP relaxed: the perfect cell's and the defect's at charges of +1, 0 and −1. The elements' energies are our DFT code's too, as the chemical potentials are. The structures, the spins, the orbitals that decide which states count and the relaxation that follows a capture are VASP's. So are r²SCAN's own gap and band edges above.", "At a charge of −1, it has 6 O at 2.25 to 2.58 Å, where Mg had 6 O at 2.03 to 2.30 Å. At a charge of 0, with one unpaired electron and 43% of the atoms' spin on one Ag, it has 4 O at 2.10 to 2.22 Å, where Mg had 6 O at 2.03 to 2.30 Å (of which 2 O are now 2.58 Å away). At a charge of +1, it has 4 O at 2.04 to 2.13 Å, where Mg had 6 O at 2.03 to 2.30 Å (of which 2 O are now 2.58 Å away).", "By these energies the crystal can't form from O₂ at 1000 K and 1 bar (−1.10 eV for O), so, of the growths that its competing phases allow, the one that needs the least of that gas is taken, whether or not it is the best. These energies put the crystal 11 meV per atom above its competing phases of other formulas, which is within the functional's error, so it is taken as level with them, which narrows the chemical potentials' range or fixes them.", "Where a closed shell's last filled and first empty orbitals lay close in energy and were at least partly localised, our DFT code relaxed it in r²SCAN both without spin and as a triplet. For the charge of +1, where they lay 0.13 eV apart, the triplet puts a hole into the valence band, and so isn't counted as a state of the defect; its total energy is no higher or lower than the closed shell's. With the true, wider gap the defect might hold such a triplet, so the spin at +1 is unsure in r²SCAN. No state with opposed spins and no net moment was sought.", "The following capture's numbers are only for information, and aren't settled, since its level isn't. At a charge of 0 the defect can capture an electron from the conduction-band bottom, which frees 2.54 eV. The atoms then move, by 2.4 amu^½ Å in mass-weighted distance, and give 0.73 eV to phonons, so the emission peaks at 1.81 eV. Of that relaxation, 0.27 eV is the correction for the cell's size, mostly for the ions' polarisation beyond it. The motion and its forces are only those within the cell. By the forces that set off that motion, the phonons' mean energy is 65 meV. That makes the band 0.51 eV wide at half its height in the cold, and 0.56 eV at 300 K. The classical barrier to capture and the Huang–Rhys factor are too sensitive to the small forces that were left on the initial structure to be given. Any error in HSE06's gap passes into these energies. Stiff modes rule the phonons' mean energy, so a Huang–Rhys factor made from it would be a lower bound. This isn't the light of a transition within Ag's own d or f shells, which wasn't calculated. The electron is taken from its band's edge, though by this method it first traps itself in this crystal, by 0.63 eV, which would lower the zero-phonon line by as much. In our tests in GaN, this method's emission peaks were 0.15 to 0.9 eV too low.", "This method gives each carrier all of its band edge's move from r²SCAN to HSE06, or none of it, though a carrier may really take a part. Carriers that several atoms near the defect share are given none, which may leave the calculated state too low at a charge of +1 and 0. So the energy at a charge of +1 turns on that, and isn't settled. That leaves the list of stable charges and the levels (+1/0) and (0/−1) unsettled.", "These numbers aren't settled, and are only for information. The charges that came out stable are +1, 0 and −1. With the Fermi level at the valence-band top, the formation energy came out at −0.15 eV at a charge of +1. Counted from the valence-band top, the runs put the level (+1/0) at 0.66 eV and the level (0/−1) at 1.28 eV.", "With the Fermi level less than 2.03 eV below the conduction-band bottom its energy is below zero, so it would form until it had pushed the Fermi level back.", "Each charge's spin was chosen at a k-point that splits degenerate levels, and in PBEsol unless another came close there or a triplet was run as above, so a higher one may be the true one. Only the nearest neighbours are listed, so longer bonds may be left out. In such a compound of V, HSE06's gap may be too wide as well as too narrow, and the levels' depths err with it. The edges' error also passes into the formation energies of charged states, and of those with a shallow or localised carrier."]}, "run_times": {"this_property": ["Our DFT code, r²SCAN single point, 5 runs: from 16 s (28 atoms, 36 k-points) to 1.9 min (112 atoms, 1 k-point) on 4 vCPUs, summing to 6.0 min.", "Our DFT code, HSE06 single point with band energies (28 atoms, 32 k-points, bands at 3 k-points): 2.3 min on 16 vCPUs (AMD EPYC).", "Our DFT code, r²SCAN single point with band energies (28 atoms, 64 k-points, bands at 4 k-points): 22 s on 4 vCPUs (AMD EPYC).", "Our DFT code, r²SCAN DFPT Γ-point phonons, permittivity and Born charges with their ground state (28 atoms, 48 k-points, further k-points of its own for the field's response): 2.2 min on 16 vCPUs (AMD EPYC).", "pydefect, finite-size charge corrections, 18 runs: 2 to 3 s each on 4 vCPUs (AMD EPYC), summing to 53 s.", "Our DFT code, r²SCAN relaxation of a supercell's atoms, to compare its spins, 2 runs (112 atoms, 1 k-point): 3.2 min (3 steps) and 8.3 min (spin-polarised, 4 steps) on 4 vCPUs (Intel Xeon).", "Its runs, timed or not, include those on the perfect crystal, and any on an element, but not those behind its hull of competing phases."]}}